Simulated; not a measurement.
{"formula": "Ta2O5", "space_group": "Cm", "property": "Seebeck coefficient against doping and temperature", "of": {"carriers": "electrons"}, "method": {"name": "Boltzmann equation at a constant relaxation time, on r²SCAN's bands with spin–orbit coupling", "program": "The DFT code and BoltzTraP2 26.3.1", "known_error": "In our only tests with gaps over 1 eV in r²SCAN, on three oxides and TiCoSb, whose gaps reach 2.2 eV, it fell short of all 14 measured coefficients, typically by a third."}, "notes": ["BoltzTraP2 interpolated the bands from 198 k-points that symmetry leaves distinct, and misses further points near the edges by about 1 meV.", "Each mass is that of one parabolic band with as many electrons and the same conductivity or Seebeck coefficient.", "The values without an axis are for grains of all orientations side by side. In so low a symmetry the axes are the conductivity's principal ones, which are found anew at each doping and temperature.", "While one sign of carrier conducts, the coefficient depends on how the relaxation time changes with energy, and not on its length. The second set of values has scattering in proportion to the density of states, which in doped crystals missed measurements by more, nearly always falling short, and sometimes had the wrong sign.", "The highest power factor is sought among the dopings of 10¹⁷ to 10²¹ per cm³ that give the coefficient the carriers' own sign, and leave the Fermi level within 0.5 eV of the gap.", "Doping only moves the Fermi level in the static crystal's bands, which is crude at 10²¹ per cm³. Phonon drag and polarons are left out, and whether the crystal can be so doped or so heated isn't calculated.", "The remaining notes are on the crystal's structure and ground state.", "In a wide-gap oxide of Ti, V, Nb, Ta, Mo or W, the gap in r²SCAN is typically 0 to 15% below the measured edge of absorption, by our tests."], "caution": "The crystal's structure or ground state is in some doubt; see the notes after the results.", "values": {"net_doping_per_cm3": [1e+18, 1e+19, 1e+20, 1e+21], "seebeck_coefficient_microvolt_per_K": {"300 K": [-651, -453, -264, -107], "600 K": [-736, -537, -340, -146], "900 K": [-766, -568, -370, -171]}, "seebeck_coefficient_with_scattering_by_density_of_states_microvolt_per_K": {"300 K": [-558, -361, -174, -55], "600 K": [-674, -476, -281, -110], "900 K": [-729, -531, -334, -147]}, "seebeck_coefficient_by_axis_microvolt_per_K": {"best conducting": {"300 K": [-653, -456, -266, -107], "600 K": [-737, -538, -341, -147], "900 K": [-766, -568, -369, -169]}, "second": {"300 K": [-646, -449, -263, -112], "600 K": [-741, -543, -346, -152], "900 K": [-774, -576, -377, -178]}, "third": {"300 K": [-652, -454, -261, -97], "600 K": [-724, -526, -328, -136], "900 K": [-755, -557, -359, -161]}}, "conductivity_over_relaxation_time_1e18_per_ohm_m_s": {"300 K": [0.0086, 0.086, 0.82, 6.5], "600 K": [0.006, 0.059, 0.58, 5.0], "900 K": [0.0045, 0.045, 0.45, 3.9]}, "conductivity_over_relaxation_time_by_axis_1e18_per_ohm_m_s": {"best conducting": {"300 K": [0.012, 0.12, 1.2, 9.2], "600 K": [0.0084, 0.084, 0.83, 7.1], "900 K": [0.0064, 0.064, 0.64, 5.6]}, "second": {"300 K": [0.0081, 0.08, 0.77, 6.4], "600 K": [0.0057, 0.057, 0.56, 5.0], "900 K": [0.0045, 0.045, 0.44, 4.0]}, "third": {"300 K": [0.0057, 0.057, 0.54, 3.8], "600 K": [0.0037, 0.037, 0.36, 2.9], "900 K": [0.0027, 0.027, 0.26, 2.2]}}, "fermi_level_above_the_conduction_band_bottom_eV": {"300 K": [-0.13, -0.07, 0.0, 0.08], "600 K": [-0.33, -0.21, -0.09, 0.05], "900 K": [-0.54, -0.37, -0.19, 0.01]}, "conductivity_mass_in_electron_masses": {"300 K": [3.3, 3.3, 3.4, 4.4], "600 K": [4.7, 4.7, 4.8, 5.6], "900 K": [6.2, 6.2, 6.3, 7.1]}, "seebeck_mass_in_electron_masses": {"300 K": [3.4, 3.4, 3.5, 3.9], "600 K": [3.3, 3.3, 3.2, 2.9], "900 K": [2.8, 2.8, 2.7, 2.5]}, "highest_power_factor_over_relaxation_time_1e10_W_per_m_K2_s": {"300 K": 8.2, "600 K": 11, "900 K": 12}, "doping_at_that_power_factor_per_cm3": {"300 K": 5e+20, "600 K": 6e+20, "900 K": 8e+20}, "seebeck_coefficient_at_that_power_factor_microvolt_per_K": {"300 K": -148, "600 K": -185, "900 K": -194}, "gap_of_these_bands_eV": 3.56}, "structure": {"cell": {"a": 12.646, "b": 6.989, "c": 7.149, "beta": 121.84}, "sites": [["Ta", "2a", 0, 0, 0], ["Ta", "2a", 0.0483, 0, 0.5536], ["Ta", "2a", 0.4796, 0, 0.4523], ["Ta", "2a", 0.5438, 0, 0.0457], ["Ta", "4b", 0.2739, 0.2641, 0.0405], ["O", "2a", 0.0739, 0, 0.3191], ["O", "2a", 0.3158, 0, 0.161], ["O", "2a", 0.5091, 0, 0.7393], ["O", "2a", 0.5946, 0, 0.3662], ["O", "2a", 0.7285, 0, 0.1449], ["O", "2a", 0.8262, 0, 0.9457], ["O", "2a", 0.9562, 0, 0.7042], ["O", "4b", 0.1249, 0.208, 0.0603], ["O", "4b", 0.165, 0.1949, 0.737], ["O", "4b", 0.4238, 0.2005, 0.9943], ["O", "4b", 0.4255, 0.269, 0.3751]], "relaxed_in": "r²SCAN", "starting_structure": "a calculated one from the Materials Project"}, "ground_state": {"method": "r²SCAN", "program": "dft", "energy_above_hull_meV_per_atom": 56, "magnetic_order": "none"}, "notes_on_the_results": {"notes": ["The bands have a gap of 3.56 eV, against a gap of 3.60 eV without spin–orbit coupling.", "Within 0.3 eV of their bottom, the conduction bands have minima at a point near k = (0, 0.42, 0.5) (2 valleys, in one spin–orbit branch), at a point near k = (0.01, 0.38, −0.5) (2 valleys, in one spin–orbit branch, 0.06 eV higher), at Γ (one valley, in one spin–orbit branch, 0.20 eV higher) and at a point near k = (0.25, 0, 0.08) (2 valleys, in one spin–orbit branch, 0.27 eV higher). Here k is in the reciprocal axes of the conventional cell. Valleys with a barrier of under 15 meV between them count as one. Where the coupling parts the spins, a valley that is named for a point may lie beside it.", "The remaining notes are on the crystal's structure and ground state.", "The crystal lies 56 meV per atom above another structure of this formula, one built by analogy with a form of Nb₂O₅, in space group C2/c.", "Another structure of this formula, one from the Materials Project in space group C2/m, lies 42 meV per atom below the crystal."]}, "run_times": {"this_property": ["r²SCAN+SOC single point with band energies, 2 runs (21 atoms, 48 k-points): 57 s (bands at 46 k-points) and 5.2 min (bands at 192 k-points) on 16 vCPUs (Intel Xeon).", "BoltzTraP2, band interpolation and Boltzmann transport (21 atoms, 34 bands, 198 irreducible k-points): 12 s on 4 vCPUs (AMD EPYC).", "BoltzTraP2, band interpolation and search for valleys (21 atoms, 34 bands, 198 irreducible k-points): 3 s on 4 vCPUs (AMD EPYC).", "Together these used 1.7 vCPU-hours."]}}